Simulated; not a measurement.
{"formula": "SrNiC2", "space_group": "Amm2", "property": "electric field gradients and quadrupole couplings", "method": {"name": "r²SCAN", "program": "our DFT code", "known_error": "In our tests on 74 crystals, 83 quadrupole couplings of various elements lay typically 10% from the measured ones, and within 25% four times in five, though small ones can be far off."}, "notes": ["The gradients are for atoms at rest. Vzz is the tensor's principal value of largest size. A coupling is the size of eQVzz/h, for the isotope's tabulated quadrupole moment Q (Stone, IAEA, INDC(NDS)-0833, 2021).", "The gradient at Ni is less sure than the known error says. In our repeats of gradients over 0.3 × 10²¹ V/m² that passed our other checks, our DFT code's and VASP's sizes differed by over a quarter at 17 of 48 sites of Ni and 12 of 44 of Ir, against 4% of all others.", "The remaining notes are on the crystal's structure and ground state.", "In an intermetallic compound, boride, carbide or silicide of a transition metal, the gap in r²SCAN can be too wide as well as too narrow."], "structure": {"cell": {"a": 4.01, "b": 4.573, "c": 6.119}, "sites": [["Sr", "2a", 0, 0, 0], ["Ni", "2b", 0.5, 0, 0.3805], ["C", "4e", 0.5, 0.1452, 0.6871]], "relaxed_in": "r²SCAN", "starting_structure": "a calculated one from the Alexandria database"}, "values": {"sites": {"Sr": {"Vzz_1e21_V_per_m2": -7.02, "asymmetry": 0.17, "isotope": "87Sr", "quadrupole_coupling_size_MHz": 51.7, "highest_NQR_line_MHz": 8.6}, "Ni": {"Vzz_1e21_V_per_m2": 12.0, "asymmetry": 0.1, "Vzz_axis": "along a", "isotope": "61Ni", "quadrupole_coupling_size_MHz": 47.0, "highest_NQR_line_MHz": 23.5}, "C": {"Vzz_1e21_V_per_m2": -4.37, "asymmetry": 0.67}}}, "ground_state": {"method": "r²SCAN", "program": "our DFT code", "energy_above_hull_meV_per_atom": 0, "magnetic_order": "none"}, "notes_on_the_results": {"notes": ["By Löwdin's projections, Ni's d orbitals hold 8.76 electrons, and dxy + dx²−y² − (dxz + dyz)/2 − dz² is −0.22, with z along the axis of Vzz. These counts move charge from anions to cations, so they compare only between sites with like neighbours, and to about 0.03 electron. A positive imbalance makes Vzz more positive, but uneven p orbitals, which aren't counted, often outweigh it."]}, "run_times": {"this_property": ["Our DFT code, r²SCAN single point with electric field gradients (4 atoms, 640 k-points): 11 s on 4 vCPUs (AMD EPYC).", "Our DFT code, r²SCAN single point (4 atoms, 640 k-points): 26 s on 4 vCPUs (Intel Xeon).", "Together these used 2.5 vCPU-minutes."]}}